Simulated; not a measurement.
{"formula": "CsLaMnCl6", "space_group": "P312", "property": "band gap", "method": {"name": "HSE06, without phonons or spin–orbit coupling", "program": "dft"}, "notes": ["The least direct gap is taken within one spin.", "HSE06's band edges were sought on its k-mesh, at points where the ground state's bands lie at or near their edges, and where its own levels pointed to a narrower gap. So a place that symmetry doesn't fix is usually taken from those bands, and is only rough.", "Excitations within a partly filled d shell can absorb light far below this gap.", "Coordinates of k are in the reciprocal axes of the conventional cell.", "The remaining notes are on the crystal's structure and ground state.", "r²SCAN+U+rVV10 can choose the wrong magnetic order, or give one to a crystal that really has none."], "caution": "The crystal's structure or ground state is in some doubt; see the notes after the results.", "values": {"band_gap_eV": 5.32, "gap_type": "indirect, but nearly direct", "valence_top_at": "near k = (0, 0, 0.14)", "conduction_bottom_at": "Γ", "least_direct_gap_eV": 5.33, "least_direct_gap_at": "Γ", "sizes_of_the_largest_moments_within_atomic_spheres_μB": {"Mn": 4.51}}, "structure": {"cell": {"a": 6.977, "c": 7.488}, "sites": [["Cs", "1a", 0, 0, 0], ["La", "1d", "1/3", "2/3", 0.5], ["Mn", "1f", "2/3", "1/3", 0.5], ["Cl", "6l", 0.3867, 0.0259, 0.2976]], "relaxed_in": "r²SCAN+U+rVV10 (U = 1.7 eV on Mn)", "starting_structure": "a calculated one from the Alexandria database"}, "ground_state": {"method": "r²SCAN+U+rVV10", "program": "dft", "energy_above_hull_meV_per_atom": 102, "band_gap_eV": 4.27, "magnetic_order": "ferromagnetic", "kind_of_order_is_decided_in_this_method": false}, "notes_on_the_results": {"notes": ["At their nearest, the two edges' k-points lie 0.12 Å⁻¹ apart.", "Both edges belong to the majority spin.", "The remaining notes are on the crystal's structure and ground state.", "The magnetic order is undecided, since the lowest states are too close to rank with confidence."], "on_the_method": {"known_error": "We have no test on such salts of divalent manganese, and in our tests on ten ionic halides without moments, to which it gave 4 to 6 eV, HSE06 was 1.1 to 2.6 eV narrower than the measured band gap."}}, "run_times": {"this_property": ["HSE06 single point with band energies (9 atoms, 3×3×3 k-mesh, bands at 8 k-points, spin-polarised): 56 s on 16 vCPUs (Intel Xeon)."]}}